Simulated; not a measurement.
{"formula": "NiInZrS3", "space_group": "P-1", "property": "relaxed structure and formation energy", "method": {"name": "r²SCAN", "program": "dft", "known_error": "On magnetic metals in our tests, it missed measured formation enthalpies by 0.08 eV per atom and volumes by 2% on average. Its competing phases and elements may have used any of our builds. Put on one zero, their energies agreed within 0.13 meV per atom in nine of ten, but about one magnetic run in fifty ended in another state."}, "notes": ["A learned potential took the relaxation's first steps, and DFT finished it. No distortion of lower symmetry was looked for, except any that an order of spins or orbitals brings, so the crystal may be unstable against one.", "The hull is built from a list of measured and predicted phases of these elements, in the same method. Most of those were relaxed by a learned potential and then loosely by DFT, which in a few left the potential's cell as it was.", "In our tests the cohesive energies of 22 transition metals missed by 0.4 eV per atom on average, and a compound carries its elements' errors in proportion.", "A label such as Ni1 counts that element's sites, in the structure's order.", "Our list of phases has no other structure of this formula, so none was compared.", "r²SCAN can give a metal moments that are too large, or that the real one lacks, and can choose the wrong order."], "caution": "Some of these results are doubtful; see the notes after them.", "values": {"formation_energy_eV_per_atom": -1.086, "energy_above_hull_meV_per_atom": 80, "cohesive_energy_eV_per_atom": 4.69, "band_gap_eV": 0.0, "states_at_fermi_level_per_eV_per_atom": 0.2, "unenhanced_sommerfeld_coefficient_mJ_per_K2_per_mol_of_atoms": 0.47, "density_g_per_cm3": 4.8, "volume_Å3_per_atom": 20.82, "magnetic_order": "ferromagnetic", "kind_of_order_is_decided_in_this_method": false, "net_moment_μB_per_formula_unit": 0.99, "dimensions_of_bonding": 3, "is_polar": false, "nearest_neighbours_Å": {"Ni–S": 2.25, "Zr–S": 2.56, "In–S": 2.96}, "neighbours": {"Ni1 and Ni2": "4 S at 2.25 to 2.28 Å and 4 Zr at 2.99 to 3.20 Å [NiS₄ tetrahedron, angles 105 to 114°]", "In1 and In2": "7 S at 2.96 to 3.54 Å, 2 Ni at 3.56 to 3.66 Å and 1 In at 3.67 Å [1 more S at 3.71 to 3.79 Å]", "Zr1 and Zr2": "6 S at 2.56 to 2.62 Å, 4 Ni at 2.99 to 3.20 Å and 2 Zr at 3.60 to 3.69 Å [ZrS₆ octahedron, angles 88 to 94°]", "S1 and S2": "2 Ni at 2.26 to 2.28 Å (101 to 113° apart), 2 Zr at 2.56 to 2.61 Å and 2 In at 3.03 to 3.27 Å", "S3 and S6": "1 Ni at 2.25 to 2.26 Å, 2 Zr at 2.56 to 2.59 Å and 2 In (1 at 2.96 to 3.04 and 1 at 3.45 to 3.54 Å)", "S4": "1 Ni at 2.27 Å, 2 Zr at 2.58 and 2.62 Å and 3 In (1 at 3.04, 1 at 3.05 and 1 at 3.38 Å)", "S5": "1 Ni at 2.26 Å, 2 Zr at 2.59 and 2.60 Å and 3 In (1 at 3.03, 1 at 3.13 and 1 at 3.53 Å)"}, "shortest_distances_of_other_pairs_Å": {"Ni–Ni": 3.48}, "lowest_mixture_of_other_formulas": [{"formula": "NiZr2S4", "space_group": "Cm", "share_of_atoms": 0.583, "formation_energy_eV_per_atom": -1.567, "structure_is_from": "the Materials Project"}, {"formula": "InS", "space_group": "P6_3/mmc", "share_of_atoms": 0.222, "formation_energy_eV_per_atom": -0.707, "structure_is_by_analogy": true}, {"formula": "Ni3In2S2", "space_group": "R-3m", "share_of_atoms": 0.194, "formation_energy_eV_per_atom": -0.488, "structure_is_from": "the Materials Project"}], "energy_above_that_mixture_meV_per_atom": 80}, "structure": {"cell": {"a": 7.242, "b": 7.289, "c": 9.79, "alpha": 90.02, "beta": 90.28, "gamma": 104.77}, "sites": [["Ni", "2i", 0.0744, 0.0073, 0.251], ["Ni", "2i", 0.0743, 0.5294, 0.2498], ["In", "2i", 0.4707, 0.1173, 0.79], ["In", "2i", 0.4932, 0.6312, 0.7128], ["Zr", "2i", 0.0005, 0.2485, 0.5063], ["Zr", "2i", 0.0015, 0.2532, 0.9951], ["S", "2i", 0.1053, 0.777, 0.7502], ["S", "2i", 0.1304, 0.2835, 0.7508], ["S", "2i", 0.2494, 0.0636, 0.4452], ["S", "2i", 0.25, 0.0602, 0.0565], ["S", "2i", 0.25, 0.5623, 0.4441], ["S", "2i", 0.2498, 0.5658, 0.0575]], "relaxed_in": "r²SCAN", "before_relaxation": {"source": "a calculated one from the Open Quantum Materials Database", "space_group": "Cmcm", "cell": {"a": 3.596, "b": 13.81, "c": 9.67}, "sites": [["Ni", "4c", 0, 0.471, 0.25], ["In", "4c", 0, 0.7496, 0.25], ["Zr", "4a", 0, 0, 0], ["S", "4c", 0, 0.0687, 0.25], ["S", "8f", 0, 0.3712, 0.0623]]}}, "notes_on_the_results": {"notes": ["The states at the Fermi level are averaged over about 0.1 eV. Its bands overlap so little that this average may be what gives it most of them, so they and the Sommerfeld coefficient are only rough.", "The crystal's relaxation began in space group Cmcm with 12 atoms in the primitive cell, and didn't keep that symmetry.", "Through its 4 S, each Ni shares edges with 3 In and 4 Zr, and corners with 2 Ni (Ni–S–Ni 101 to 113°) and 3 In. Through its 7 S, each In shares faces with 2 In, edges with 3 Ni, 1 In and 4 Zr, and corners with 3 Ni, 2 In and 6 Zr. Through its 6 S, each Zr shares edges with 4 Ni, 4 In and 2 Zr, and corners with 6 In and 2 Zr (Zr–S–Zr 139 to 147°).", "The formation energy is relative to ferromagnetic fcc Ni, tetragonal In, ω-Zr (lower in r²SCAN than its usual form) and orthorhombic S₈.", "The InS in the mixture lies 5 meV per atom below a measured form, which is in space group Pnnm (COD 1540925).", "The magnetic order is undecided, since the lowest states are too close to rank with confidence.", "It has no gap, as the valence and conduction bands overlap, by at least 0.08 eV.", "Its bands, in r²SCAN, touch or overlap only slightly, and that functional can close a real gap."]}, "run_times": {"relaxation_and_ground_state": ["The learned potential PET-OMat, first guess at the structure, which DFT may not use (12 atoms): 8 s on 4 vCPUs (Intel Xeon).", "r²SCAN single point, 5 runs (12 atoms): from 8 s (144 k-points, light settings) to 24 s (144 k-points, spin-polarised, light settings) on 4 vCPUs, summing to 85 s.", "r²SCAN single point, 12 runs (spin-polarised): from 10 s (12 atoms, 180 k-points, light settings) to 2.8 min (48 atoms, 36 k-points, light settings) on 16 vCPUs, summing to 8.8 min.", "r²SCAN relaxation, 8 runs (spin-polarised): from 27 s (12 atoms, 180 k-points, 8 steps) to 6.8 min (48 atoms, 192 k-points, 2 steps) on 16 vCPUs (AMD EPYC), summing to 26 min.", "r²SCAN relaxation (48 atoms, 192 k-points, spin-polarised, 5 steps): 9.5 min on 32 vCPUs (Intel Xeon).", "r²SCAN single point (24 atoms, 72 k-points, spin-polarised, light settings): 59 s on 16 vCPUs (AMD EPYC).", "r²SCAN single point with band energies, 3 runs (24 atoms, 192 k-points, spin-polarised): from 83 s (bands at 15 k-points) to 2.0 min (bands at 67 k-points) on 16 vCPUs (AMD EPYC), summing to 5.0 min.", "Together these used 16 vCPU-hours."]}}